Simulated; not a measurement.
{"formula": "PrCo2B2C", "space_group": "I4/mmm", "property": "surface energy and work function", "of": {"face": "(1 0 1)", "terminations": ["Pr, with Co at 0.86 Å beneath it as cut", "Co, with B at 0.36 Å beneath it as cut"]}, "method": {"name": "r²SCAN on a slab", "program": "our DFT code"}, "notes": ["The cut breaks 20.0 Pr–Co (3.16 Å), 10.0 Co–B (2.12 Å), 10.0 Co–Co (2.59 Å), 10.0 Pr–C (2.59 Å) and 5.0 Pr–Pr (3.66 Å) bonds per nm², besides 25.0 Pr–B (2.99 to 3.66 Å) contacts, for the two new faces together.", "The slab's two sides differ, so its energy and stress are their means, and any pair of numbers is in the order of the terminations.", "The slab is bare and stoichiometric. A learned potential (PET-OMat) chose its cut and starting positions, from which r²SCAN relaxed it, with its middle held.", "The remaining notes are on the crystal's structure and ground state.", "Pr is calculated as trivalent, with its 4f electrons held in the core, so their moment and levels are left out. Its PAW file is pslibrary's, regenerated with an added f projector that was set by agreement with VASP.", "r²SCAN puts the magnetic metals Cr, Fe and Co too low in energy beside many of their compounds, so one that has been made can seem unstable, most of all where that element is among its competing phases.", "r²SCAN can give a metal moments that are too large, or that the real one lacks, and can choose the wrong order."], "caution": "Some of these results are doubtful; see the notes after them.", "structure": {"cell": {"a": 3.657, "c": 10.328}, "sites": [["Pr", "2a", 0, 0, 0], ["Co", "4d", 0, 0.5, 0.25], ["B", "4e", 0, 0, 0.3542], ["C", "2b", 0, 0, 0.5]], "relaxed_in": "r²SCAN", "starting_structure": "a calculated one from the Materials Project", "slab": {"atoms": 36, "thickness_A": 10.3, "surface_cell": {"a": 3.66, "b": 10.96, "gamma": 90.0}}}, "values": {"mean_surface_energy_J_per_m2": null, "work_function_eV": null}, "ground_state": {"method": "r²SCAN", "program": "our DFT code", "energy_above_hull_meV_per_atom": 86, "magnetic_order_without_4f_moments": "antiferromagnetic"}, "notes_on_the_results": {"notes": ["The slab, or the cell that it's set against, may not have kept the crystal's state of spins and orbitals. So its figures are unreliable, and none is given as a value."], "on_the_method": {"known_error": "None applies, since it gives no value."}}, "run_times": {"this_property": ["The learned potential PET-OMat, first guess at the structure, which DFT may not use (12 atoms): 9 s on 4 vCPUs (Intel Xeon).", "The learned potential PET-OMat, screening and relaxations of candidate slabs, 3 runs (at most 96 atoms): from 60 s (1 face) to 4.4 min (12 faces) on 16 vCPUs, summing to 7.0 min.", "Our DFT code, r²SCAN relaxation in a fixed cell, 7 runs (spin-polarised, cell with vacuum): from 36 s (24 atoms, 100 k-points, 5 steps) to 9.1 min (48 atoms, 50 k-points, 8 steps) on 16 vCPUs (AMD EPYC), summing to 36 min.", "Our DFT code, r²SCAN single point, 11 runs (spin-polarised): from 21 s (12 atoms, 1,575 k-points) to 13 min (48 atoms, 120 k-points, cell with vacuum) on 16 vCPUs (AMD EPYC), summing to 30 min.", "Together these used 19 vCPU-hours.", "These runs were for 6 cuts of its faces together."]}}